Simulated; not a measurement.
{"formula": "Ba3In9Bi2", "space_group": "Immm", "property": "Bader charges", "method": {"name": "r²SCAN, with Bader's analysis of the density", "program": "our DFT code", "known_error": "In our tests on over 100 crystals, our DFT code's and VASP's mean charges of an element differed by 0.01 e in the median, and by about 0.3 e at most, in perchlorates, where our DFT code's match a calculation with all the electrons."}, "notes": ["Sites are numbered by element in the order of the structure's list, and are given only where an element's atoms differ by 0.05 e or more.", "A Bader charge is not an oxidation state: in a salt it's usually smaller, and in an alloy it also counts how the atoms share the space.", "Our own script averages the atoms' charges, and gives any maximum of the density on a bond between two like atoms of a non-metal or metalloid to those atoms.", "Electrons between the atoms, as in an electride, count as an atom's unless the density has a maximum there.", "The values leave out spin–orbit coupling."], "structure": {"cell": {"a": 4.964, "b": 11.355, "c": 15.686}, "sites": [["Ba", "2a", 0, 0, 0], ["Ba", "4i", 0, 0, 0.3208], ["In", "2d", 0.5, 0, 0.5], ["In", "8l", 0, 0.2693, 0.1491], ["In", "8l", 0, 0.3726, 0.3265], ["Bi", "4h", 0, 0.2326, 0.5]], "relaxed_in": "r²SCAN", "starting_structure": "a calculated one from the Alexandria database"}, "values": {"mean_charges_e": {"Ba": 1.23, "In": -0.28, "Bi": -0.57}, "charges_of_unlike_sites_e": {"In1": -0.12, "In2": -0.3, "In3": -0.31}, "mean_basin_volumes_Å3": {"Ba": 29.7, "In": 30.7, "Bi": 38.2}}, "ground_state": {"method": "r²SCAN", "program": "our DFT code", "energy_above_hull_meV_per_atom": 71, "magnetic_order": "none"}, "run_times": {"this_property": ["Our DFT code, r²SCAN single point with Bader charges (14 atoms, 288 k-points): 22 s on 16 vCPUs (AMD EPYC)."]}}